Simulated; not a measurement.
{"formula": "K2Cu2Cl5", "space_group": "Ima2", "property": "band gap", "method": {"name": "HSE06, without phonons or spin–orbit coupling", "program": "dft", "known_error": "In our tests HSE06 left no gap in two magnets that are measured to have one of about 1 eV or more."}, "notes": ["The calculation keeps the crystal's symmetry, so it could miss a gap that needs orbitals or charges to order, or atoms to pair.", "The remaining notes are on the crystal's structure and ground state.", "Without a U, r²SCAN+rVV10 can turn an insulating oxide or halide with moments into a metal.", "r²SCAN+rVV10 can give a metal moments that are too large, or that the real one lacks, and can choose the wrong order."], "caution": "The crystal's structure or ground state is in some doubt; see the notes after the results.", "structure": {"cell": {"a": 20.345, "b": 6.561, "c": 6.567}, "sites": [["K", "8c", 0.1091, 0.005, 0], ["Cu", "4a", 0, 0, 0.4976], ["Cu", "4b", 0.25, 0.5824, 0.0447], ["Cl", "4b", 0.25, 0.5922, 0.4038], ["Cl", "8c", 0.0012, 0.7495, 0.2481], ["Cl", "8c", 0.1448, 0.0109, 0.4878]], "relaxed_in": "r²SCAN+rVV10", "starting_structure": "a calculated one from the Alexandria database"}, "values": {"band_gap_eV": 0.0, "sizes_of_the_largest_moments_within_atomic_spheres_μB": {"Cu": 0.44}}, "ground_state": {"method": "r²SCAN+rVV10", "program": "dft", "energy_above_hull_meV_per_atom": 0, "band_gap_eV": 0.0, "magnetic_order": "ferromagnetic", "kind_of_order_is_decided_in_this_method": false}, "notes_on_the_results": {"notes": ["Neither spin has a gap at the Fermi level in HSE06.", "The remaining notes are on the crystal's structure and ground state.", "The magnetic order is undecided, since the lowest states are too close to rank with confidence."]}, "run_times": {"this_property": ["HSE06 single point with band energies (18 atoms, 32 k-points, bands at 6 k-points, spin-polarised): 1.8 min on 16 vCPUs (AMD EPYC).", "HSE06 single point with band energies (18 atoms, 32 k-points, bands at 7 k-points, spin-polarised): 2.2 min on 32 vCPUs (Intel Xeon).", "PBEsol+U single point, 2 runs (18 atoms, 9 k-points, spin-polarised): 10 to 15 s each on 4 vCPUs.", "PBEsol+U search for the lowest filling of the orbitals (18 atoms, 9 k-points, spin-polarised, light settings): 16 s on 4 vCPUs (AMD EPYC).", "Together these used 1.7 vCPU-hours."]}}